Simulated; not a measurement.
{"formula": "Eu2Sn2O7", "space_group": "Fd-3m", "property": "refractive index and optical absorption", "method": {"name": "r²SCAN by independent particles, moved to HSE06's gap, without excitons, local fields, phonons or spin–orbit coupling", "program": "dft", "known_error": "We have no test on magnets, and in our tests on 54 other crystals with direct gaps over 1.2 eV, it missed the refractive index measured below the gap by 3% on average."}, "notes": ["Spin–orbit coupling, which is left out, splits a partly filled f shell, and may change the gap and this spectrum markedly.", "The onsets share the error of HSE06's gap. We have no test on trivalent europium, whose empty 4f level may set the gap, and in our tests on three chalcogenides of divalent europium, whose gaps start from 4f levels, HSE06 was 1 to 1.5 eV narrower than the measured gap.", "The remaining notes are on the crystal's structure and ground state.", "r²SCAN puts Eu's filled 4f levels too high, which narrows the gap of a compound of divalent Eu or closes it, and its volume can be 5% too small. It also binds trivalent Eu too weakly, by about 0.6 eV for each Eu atom beyond its usual error, in our test against measurement.", "Beside the open 4f shell of trivalent Ce, Eu or Yb, the gap in r²SCAN usually opens at the 4f levels, and was 4 to 8 times too narrow in our tests on five oxides.", "r²SCAN can choose the wrong magnetic order, or give one to a crystal that really has none."], "caution": "Some of these results are doubtful; see the notes after them.", "values": {"refractive_index_at_long_wavelengths": 1.98, "electronic_permittivity": 3.91, "refractive_index_at_589_nm": 2.04, "abbe_number": 18, "onset_of_direct_absorption_at_1_per_μm_eV": 3.21, "onset_above_band_gap_eV": 0.15, "onset_of_direct_absorption_at_10_per_μm_eV": 3.32, "direct_absorption_at_589_nm_per_μm": 0, "efficiency_of_an_ideal_solar_cell_0.5_μm_thick_by_direct_absorption_percent": 2.8}, "structure": {"origin_choice": 2, "cell": {"a": 10.507}, "sites": [["Eu", "16c", 0, 0, 0], ["Sn", "16d", 0.5, 0.5, 0.5], ["O", "8a", 0.125, 0.125, 0.125], ["O", "48f", 0.4153, 0.125, 0.125]], "relaxed_in": "r²SCAN", "starting_structure": "a calculated one from the Materials Project"}, "ground_state": {"method": "r²SCAN", "program": "dft", "energy_above_hull_meV_per_atom": 0, "magnetic_order": "ferromagnetic"}, "notes_on_the_results": {"notes": ["Every transition is moved up by 2.61 eV, which makes the least direct gap 3.05 eV, as in HSE06. That is also its band gap.", "The transition across r²SCAN's least direct gap, at Γ, is forbidden or nearly so: its Kane energy 2|p|²/m is under 0.01 eV. The first transition at that point whose mean Kane energy is 1 eV or more lies 2.32 eV higher.", "Up to 10 eV, the mean ε₂, smoothed, has peaks of 1.6 at 3.4 eV, 1.2 at 3.8 eV, 1.9 at 4.5 eV and 0.70 at 6.7 eV.", "Sunlight (AM1.5G) offers 1.6 mA/cm² above the band gap of 3.05 eV, of which a film 500 nm thick on a mirror, with no reflection at its front, absorbs 1.1. With only the radiative loss of a perfect absorber with that gap, a film's efficiency would be 2.8%. That is as uncertain as the absorption near the edge.", "The shift exceeds the gap that it corrects, so the strength of the absorption near the edge is uncertain. Where that absorption is strong, the index is uncertain too, even at long wavelengths. In a magnet one shift for all transitions is crude, and those within an ion's own shell, which colour many such crystals, are missing. r²SCAN misplaces the f levels of Eu, so the transitions from or to them are unreliable.", "The remaining notes are on the crystal's structure and ground state.", "Its Eu has a moment of about 6 μB, which marks it as trivalent, or nearly so. The real trivalent ion has no moment in its ground state, since its orbital moment, which is left out here, cancels its spin. r²SCAN also puts its one empty majority-spin 4f level at or just above the Fermi level, which closes any real gap or makes it far too narrow."]}, "run_times": {"this_property": ["HSE06 single point with band energies (22 atoms, 3×3×3 k-mesh, bands at 3 k-points, spin-polarised): 47 s on 16 vCPUs (AMD EPYC).", "r²SCAN single point with independent-particle optics, 2 runs (22 atoms, 128 k-points, spin-polarised): 82 s (1 k-point for the optics, 74 empty bands) and 18 min (112 empty bands) on 4 vCPUs (AMD EPYC).", "Together these used 92 vCPU-minutes."]}}